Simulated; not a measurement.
{"formula": "C2H4N12", "space_group": "P2_1/c", "property": "electric field gradients and quadrupole couplings", "method": {"name": "r²SCAN+rVV10", "program": "dft", "known_error": "In our tests on 74 crystals, 83 quadrupole couplings of various elements lay typically 10% from the measured ones, and within 25% four times in five, though small ones can be far off."}, "notes": ["The gradients are for atoms at rest. Vzz is the tensor's principal value of largest size. A coupling is the size of eQVzz/h, for the isotope's tabulated quadrupole moment Q (Stone, IAEA, INDC(NDS)-0833, 2021). A site's number counts its element's sites in the structure's order.", "Our tests had no ²H, and no ¹⁴N in a molecule. Where water or a CH₃, NH₃ or NH₄ group turns, a measured coupling is an average, and can be far smaller.", "The remaining notes are on the crystal's structure and ground state.", "In a crystal of molecules, the gap in r²SCAN+rVV10 was typically 35 to 45% narrower than by G₀W₀ in our tests."], "caution": "Some of these results are doubtful; see the notes after them.", "structure": {"cell": {"a": 6.352, "b": 5.583, "c": 12.407, "beta": 121.6}, "sites": [["C", "4e", 0.1602, 0.2495, 0.0848], ["H", "4e", 0.0687, 0.027, 0.789], ["H", "4e", 0.2731, 0.2488, 0.3519], ["N", "4e", 0.0161, 0.0475, 0.0499], ["N", "4e", 0.1275, 0.1831, 0.7699], ["N", "4e", 0.2088, 0.1282, 0.6893], ["N", "4e", 0.2712, 0.1398, 0.5332], ["N", "4e", 0.3496, 0.5585, 0.2024], ["N", "4e", 0.3847, 0.549, 0.1074]], "relaxed_in": "r²SCAN+rVV10", "starting_structure": "a measured one from the Crystallography Open Database"}, "values": {"sites": {"C": {"Vzz_1e21_V_per_m2": -0.95, "asymmetry": 0.34}, "H1": {"Vzz_1e21_V_per_m2": 3.13, "asymmetry": 0.17, "isotope": "2H", "quadrupole_coupling_size_MHz": 0.216, "highest_NQR_line_MHz": 0.171}, "H2": {"Vzz_1e21_V_per_m2": 3.15, "asymmetry": 0.16, "isotope": "2H", "quadrupole_coupling_size_MHz": 0.218, "highest_NQR_line_MHz": 0.172}, "N1": {"Vzz_1e21_V_per_m2": -11.1, "asymmetry": 0.21, "Vzz_axis": "at 58° to its shortest bond (to N)", "isotope": "14N", "quadrupole_coupling_size_MHz": 5.5, "highest_NQR_line_MHz": 4.41}, "N2": {"Vzz_1e21_V_per_m2": 12.1, "asymmetry": 0.98, "isotope": "14N", "quadrupole_coupling_size_MHz": 6.0, "highest_NQR_line_MHz": 5.96}, "N3": {"Vzz_1e21_V_per_m2": -6.0, "asymmetry": 0.52, "Vzz_axis": "at 88° to its shortest bond (to N)", "isotope": "14N", "quadrupole_coupling_size_MHz": 2.97, "highest_NQR_line_MHz": 2.61}, "N4": {"Vzz_1e21_V_per_m2": -9.09, "asymmetry": 0.3, "Vzz_axis": "at 42° to its shortest bond (to C)", "isotope": "14N", "quadrupole_coupling_size_MHz": 4.49, "highest_NQR_line_MHz": 3.71}, "N5": {"Vzz_1e21_V_per_m2": -9.01, "asymmetry": 0.59, "Vzz_axis": "at 46° to its shortest bond (to N)", "isotope": "14N", "quadrupole_coupling_size_MHz": 4.46, "highest_NQR_line_MHz": 3.99}, "N6": {"Vzz_1e21_V_per_m2": -9.44, "asymmetry": 0.38, "Vzz_axis": "at 56° to its shortest bond (to N)", "isotope": "14N", "quadrupole_coupling_size_MHz": 4.67, "highest_NQR_line_MHz": 3.94}}}, "ground_state": {"method": "r²SCAN+rVV10", "program": "dft", "energy_above_hull_meV_per_atom": 494, "magnetic_order": "none"}, "notes_on_the_results": {"notes": ["By Löwdin's projections, N1's p orbital along the axis of Vzz holds 1.55 electrons, and the two across it 1.05 each on average; N2's p orbital along the axis of Vzz holds 0.98 electrons, and the two across it 1.56 each on average; N6's p orbital along the axis of Vzz holds 1.48 electrons, and the two across it 1.04 each on average. These counts move charge from anions to cations, so they compare only between sites with like neighbours, and to about 0.03 electron. In our tests such counts followed large changes of a gradient, but not always those of about 10%.", "Where the asymmetry is near 1, Vzz's sign and axis say little."]}, "run_times": {"this_property": ["r²SCAN+rVV10 single point with electric field gradients (36 atoms, 96 k-points): 12 s on 16 vCPUs (AMD EPYC).", "r²SCAN+rVV10 single point (36 atoms, 96 k-points): 16 s on 16 vCPUs (AMD EPYC).", "Together these used 7.5 vCPU-minutes."]}}